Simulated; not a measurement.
{"formula": "ZnAlON", "space_group": "Pca2_1", "property": "effective masses", "method": {"name": "r²SCAN without spin–orbit coupling or phonons, as the bare bands' conductivity masses, averaged over each edge's carriers at 300 K", "program": "The DFT code and BoltzTraP2 26.3.1", "known_error": "In our tests against HSE06 with spin–orbit coupling, r²SCAN's mean masses were 8% off for the electrons of 12 semiconductors and 13% off for the holes of nine, which were mostly too light."}, "notes": ["A carrier's mass is the harmonic mean over directions.", "The distance to the next band is the least at one k-point, among the states within 0.1 eV of the edge.", "The remaining notes are on the crystal's structure and ground state.", "The gap in r²SCAN is typically 20 to 30% too narrow, by our tests."], "values": {"electron_mass_mₑ": 0.32, "electron_masses_by_direction_mₑ": {"along b": 0.3, "along a": 0.32, "along c": 0.33}, "electron_density_of_states_mass_mₑ": 0.31, "effective_density_of_conduction_states_at_300_K_per_cm3": 4.3e+18, "conduction_bottom_at": "Γ", "distance_to_the_next_conduction_band_eV": 3.6, "hole_mass_mₑ": 1.4, "hole_masses_by_direction_mₑ": {"along c": 0.64, "along a": 2.9, "along b": 5.6}, "hole_density_of_states_mass_mₑ": 2.5, "effective_density_of_valence_states_at_300_K_per_cm3": 9.8e+19, "valence_top_at": "Γ", "distance_to_the_next_valence_band_eV": 0.01}, "structure": {"cell": {"a": 5.477, "b": 6.311, "c": 5.097}, "sites": [["Zn", "4a", 0.0759, 0.1397, 0], ["Al", "4a", 0.0864, 0.6173, 0.0008], ["O", "4a", 0.0664, 0.1388, 0.4019], ["N", "4a", 0.0964, 0.6099, 0.3679]], "relaxed_in": "r²SCAN", "starting_structure": "a calculated one from the Open Quantum Materials Database"}, "ground_state": {"method": "r²SCAN", "program": "dft", "energy_above_hull_meV_per_atom": 9, "magnetic_order": "none"}, "notes_on_the_results": {"notes": ["The remaining notes are on the crystal's structure and ground state.", "The crystal lies 9 meV per atom above another structure of this formula, one from OQMD in space group Pmc2_1."]}, "run_times": {"this_property": ["r²SCAN single point with band energies, 2 runs (16 atoms, 54 k-points): 10 s (bands at 1 k-point) and 22 s (bands at 63 k-points) on 4 vCPUs (AMD EPYC).", "r²SCAN single point with band energies, 5 runs (16 atoms, 54 k-points): from 10 s (bands at 223 k-points) to 16 s (bands at 320 k-points) on 16 vCPUs (AMD EPYC), summing to 57 s.", "BoltzTraP2, band interpolation and Boltzmann transport (16 atoms, 5 bands, 590 irreducible k-points): 21 s on 4 vCPUs (AMD EPYC).", "Together these used 19 vCPU-minutes."]}}